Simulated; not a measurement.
{"formula": "CdTe", "space_group": "F-43m", "property": "the elastic constants, and the bulk, shear and Young's moduli", "method": {"name": "small strains, starting from the crystal as relaxed in PBEsol", "program": "our DFT code", "run_in": "PBEsol", "as_run": ["Our DFT code strained the relaxed crystal, in PBEsol."], "in_general": "The cell is strained slightly along each independent direction, its atoms are relaxed, and the elastic constants are read from the stresses, in the ground state's own method and magnetic order. The moduli are Hill's means for a dense polycrystal at 0 K. They say how a perfect crystal gives at first, and nothing of when it yields or breaks. Our DFT code, VASP or ABINIT gives the forces and stresses, and our own scripts fit the constants to them. Outside our DFT code they also relax the atoms, and they correct VASP's stress for its cutoff."}, "notes": ["Our DFT code strained the relaxed crystal, in PBEsol."], "values": {"bulk_modulus_in_GPa": 41, "shear_modulus_in_GPa": 14, "Young's_modulus_in_GPa": 38}, "structure": {"cell": {"a": 6.489}, "sites": [["Cd", "4a", 0, 0, 0], ["Te", "4c", 0.25, 0.25, 0.25]], "relaxed_in": "PBEsol", "starting_structure": "a measured one from the Crystallography Open Database"}, "notes_on_the_results": {"notes": ["Elastic constants in GPa (atoms relaxed under strains of about 1%): C₁₁ = 52.7, C₁₂ = 35.6, C₄₄ = 19.8.", "A polycrystal, by Hill's mean: bulk modulus 41.3 GPa, shear modulus 14.1 GPa, Young's modulus 38.1 GPa, Poisson's ratio 0.35."]}, "run_times": {"this_calculation": ["Our DFT code, PBEsol relaxation in a fixed cell for the elastic constants, 2 runs (2 atoms, 9×9×9 k-mesh, 3 steps): 11 to 12 s each on 4 vCPUs (Intel Xeon)."]}}